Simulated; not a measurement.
{"formula": "Sr3FeRhO7", "space_group": "I4mm", "property": "Bader charges", "method": {"name": "r²SCAN+U (U = 2.5 eV on Fe), with Bader's analysis of the density", "program": "our DFT code", "known_error": "In our tests on over 100 crystals, our DFT code's and VASP's mean charges of an element differed by 0.01 e in the median, and by about 0.3 e at most, in perchlorates, where our DFT code's match a calculation with all the electrons."}, "notes": ["Sites are numbered by element in the order of the structure's list, and are given only where an element's atoms differ by 0.05 e or more.", "A Bader charge is not an oxidation state: in a salt it's usually smaller, and in an alloy it also counts how the atoms share the space.", "Our own script averages the atoms' charges, and gives any maximum of the density on a bond between two like atoms of a non-metal or metalloid to those atoms.", "Electrons between the atoms, as in an electride, count as an atom's unless the density has a maximum there.", "The remaining notes are on the crystal's structure and ground state.", "r²SCAN+U can choose the wrong magnetic order, or give one to a crystal that really has none."], "caution": "The crystal's structure or ground state is in some doubt; see the notes after the results.", "structure": {"cell": {"a": 3.863, "c": 20.643}, "sites": [["Sr", "2a", 0, 0, 0], ["Sr", "2a", 0, 0, 0.1782], ["Sr", "2a", 0, 0, 0.3703], ["Fe", "2a", 0, 0, 0.5841], ["Rh", "2a", 0, 0, 0.7803], ["O", "2a", 0, 0, 0.4884], ["O", "2a", 0, 0, 0.6839], ["O", "2a", 0, 0, 0.8792], ["O", "4b", 0, 0.5, 0.0871], ["O", "4b", 0, 0.5, 0.2811]], "relaxed_in": "r²SCAN+U (U = 2.5 eV on Fe)", "starting_structure": "a calculated one, made by putting other elements into a structure from the Materials Project or the Crystallography Open Database and relaxing it with the learned potential PET-OMat"}, "values": {"mean_charges_e": {"Sr": 1.61, "Fe": 1.93, "Rh": 1.72, "O": -1.21}, "charges_of_unlike_sites_e": {"O1": -1.37, "O2": -1.2, "O3": -1.28, "O4": -1.25, "O5": -1.07}, "mean_basin_volumes_Å3": {"Sr": 16.0, "Fe": 6.9, "Rh": 10.0, "O": 12.7}}, "ground_state": {"method": "r²SCAN+U", "program": "our DFT code", "energy_above_hull_meV_per_atom": 21, "magnetic_order": "antiferromagnetic", "kind_of_order_is_decided_in_this_method": false}, "notes_on_the_results": {"notes": ["The remaining notes are on the crystal's structure and ground state.", "The magnetic order is undecided, since the lowest states are too close to rank with confidence.", "The crystal comes out as a metal with its U, which suits insulators: a U favours moments, and an order of charges or orbitals that would open a gap can be missed.", "The ground state leaves out spin–orbit coupling, which is strong on Rh, and can change or remove the moments, and with them the order and any gap."]}, "run_times": {"this_property": ["Our DFT code, r²SCAN+U single point with Bader charges (24 atoms, 392 k-points, spin-polarised): 82 s on 16 vCPUs (AMD EPYC)."]}}